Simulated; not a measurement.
{"formula": "PbCu4(AsO4)3", "space_group": "P-1", "property": "relaxed structure and formation energy", "method": {"name": "r²SCAN+U (U = 3 eV on Cu)", "program": "our DFT code", "known_error": "On oxides, oxysalts and halides of mono- and divalent Cu in our tests, each left out of the fit of its elements' energies, it missed measured formation enthalpies by 0.02 eV per atom on average. Its competing phases and elements may have used any of our builds. Put on one zero, their energies agreed within 0.13 meV per atom in nine of ten, but about one magnetic run in fifty ended in another state."}, "notes": ["The values with spin–orbit coupling rest on a further run, with no atom moved and the spins started along c. All the others leave it out. In our tests on six compounds, our DFT code and VASP differed by 0.01 eV per atom on average in the coupling's effect on the formation energy.", "The hull is built from a list of measured and predicted phases of these elements, in the same method. Most of those were relaxed by a learned potential and then loosely by DFT, which in a few left the potential's cell as it was.", "The energies of the metals with a U, and of O₂, F₂ and Cl₂, each have a shift that is fitted to measured formation enthalpies.", "A label such as Cu1 counts that element's sites, in the structure's order.", "The formation energy is relative to fcc Pb, Cu's fitted energy, black As (not its usual form) and O₂'s fitted energy.", "Our list of phases has no other structure of this formula, so none was compared.", "In our tests on ten oxides and oxychlorides of divalent Cu, the gap in r²SCAN with a U missed measured ones by 0.4 eV on average, and was from 1.0 too narrow to 0.4 too wide.", "r²SCAN+U can choose the wrong magnetic order, or give one to a crystal that really has none.", "Where Cu is beyond divalent, the gap and the moments can be false: r²SCAN with a U gave both to LaCuO₃, whose films are paramagnetic metals (Wang et al., arXiv:2504.07369, 2025)."], "caution": "Some of these results are doubtful; see the notes after them.", "structure": {"cell": {"a": 5.223, "b": 8.38, "c": 11.424, "alpha": 89.99, "beta": 89.62, "gamma": 93.72}, "sites": [["Pb", "2i", 0.0012, 0.4569, 0.1703], ["Cu", "1a", 0, 0, 0], ["Cu", "1g", 0, 0.5, 0.5], ["Cu", "2i", 0.2371, 0.9634, 0.5211], ["Cu", "2i", 0.4619, 0.9192, 0.8195], ["Cu", "2i", 0.488, 0.289, 0.6688], ["As", "2i", 0.0187, 0.9008, 0.2669], ["As", "2i", 0.4626, 0.3369, 0.3909], ["As", "2i", 0.4619, 0.2712, 0.9486], ["O", "2i", 0.1333, 0.2834, 0.7376], ["O", "2i", 0.1737, 0.9728, 0.1441], ["O", "2i", 0.1972, 0.9671, 0.6897], ["O", "2i", 0.2205, 0.6061, 0.6173], ["O", "2i", 0.2275, 0.391, 0.9847], ["O", "2i", 0.2622, 0.891, 0.3632], ["O", "2i", 0.2901, 0.5052, 0.3899], ["O", "2i", 0.3153, 0.0845, 0.9177], ["O", "2i", 0.3295, 0.7527, 0.9422], ["O", "2i", 0.3647, 0.2327, 0.5121], ["O", "2i", 0.3728, 0.2411, 0.2673], ["O", "2i", 0.3807, 0.6593, 0.1742]], "relaxed_in": "r²SCAN+U (U = 3 eV on Cu)", "before_relaxation": {"source": "a calculated one from the Materials Project", "space_group": "P-1", "cell": {"a": 5.303, "b": 8.563, "c": 11.52, "alpha": 90.47, "beta": 90.1, "gamma": 93.75}, "sites": [["Pb", "2i", 0.0025, 0.4591, 0.1689], ["Cu", "1a", 0, 0, 0], ["Cu", "1g", 0, 0.5, 0.5], ["Cu", "2i", 0.2277, 0.9498, 0.5233], ["Cu", "2i", 0.4657, 0.9189, 0.8205], ["Cu", "2i", 0.4834, 0.295, 0.6687], ["As", "2i", 0.0184, 0.9029, 0.2681], ["As", "2i", 0.4586, 0.3396, 0.3894], ["As", "2i", 0.4607, 0.2706, 0.9492], ["O", "2i", 0.1329, 0.2814, 0.737], ["O", "2i", 0.1752, 0.9744, 0.1443], ["O", "2i", 0.1971, 0.9631, 0.6865], ["O", "2i", 0.2214, 0.6042, 0.6185], ["O", "2i", 0.2259, 0.3908, 0.9859], ["O", "2i", 0.2645, 0.8946, 0.3671], ["O", "2i", 0.2839, 0.5086, 0.3882], ["O", "2i", 0.3114, 0.0819, 0.9173], ["O", "2i", 0.3249, 0.7515, 0.9411], ["O", "2i", 0.3641, 0.2336, 0.5114], ["O", "2i", 0.3658, 0.2428, 0.2641], ["O", "2i", 0.3818, 0.6595, 0.1745]]}}, "values": {"formation_energy_eV_per_atom": -1.239, "energy_above_hull_meV_per_atom": 0, "band_gap_eV": 0.72, "gap_is_direct": false, "least_direct_gap_eV": 0.76, "density_g_per_cm3": 5.85, "volume_Å3_per_atom": 12.47, "magnetic_order": "ferrimagnetic", "kind_of_order_is_decided_in_this_method": false, "net_moment_μB_per_formula_unit": 0.0, "formation_energy_with_spin_orbit_eV_per_atom": -1.22, "band_gap_with_spin_orbit_eV": 0.71, "dimensions_of_bonding": 3, "is_polar": false, "nearest_neighbours_Å": {"As–O": 1.68, "Cu–O": 1.91, "Pb–O": 2.5}, "neighbours": {"Pb": "8 O at 2.50 to 2.96 Å", "Cu1 and Cu2": "4 O at 1.91 to 1.98 Å [CuO₄ square, angles 87 to 93°]", "Cu3": "4 O (2 at 1.91 to 1.94, 1 at 2.31 and 1 at 2.76 Å, the nearest two 162° apart) and 2 Cu at 2.64 and 2.81 Å [CuO₄, with angles of 67 to 162°; 2 more O at 3.12 to 3.18 Å]", "Cu4 and Cu5": "5 O at 1.92 to 2.12 Å [distorted CuO₅ trigonal bipyramid]", "As1, As2 and As3": "4 O at 1.68 to 1.73 Å [AsO₄ tetrahedron, angles 102 to 119°]", "O1, O4, O9 and O12": "1 As at 1.68 to 1.70 Å, 1 Cu at 1.95 to 2.06 Å (As–O–Cu 113 to 129°) and 1 Pb at 2.52 to 2.72 Å", "O2, O3, O6 and O8": "1 As at 1.69 to 1.73 Å and 2 Cu at 1.91 to 2.10 Å", "O5": "1 As at 1.68 Å and 2 Pb at 2.50 and 2.53 Å", "O7": "1 As at 1.72 Å, 2 Cu at 1.96 and 2.12 Å and 1 Pb at 2.95 Å", "O10": "1 As at 1.70 Å and 3 Cu (1 at 1.95, 1 at 2.31 and 1 at 2.76 Å)", "O11": "1 As at 1.68 Å, 1 Cu at 1.92 Å (As–O–Cu 130°) and 1 Pb at 2.96 Å"}, "shortest_distances_of_other_pairs_Å": {"Cu–As": 3.02, "Pb–Cu": 3.78, "Pb–Pb": 3.96}, "lowest_mixture_of_other_formulas": [{"formula": "Pb2Cu7(AsO4)6", "space_group": "P-1", "share_of_atoms": 0.975, "formation_energy_eV_per_atom": -1.27, "structure_is_from": "the Materials Project"}, {"formula": "Cu", "share_of_atoms": 0.025}], "energy_above_that_mixture_meV_per_atom": 0}, "notes_on_the_results": {"notes": ["DFT reaches this structure both by itself and after a learned potential has taken the relaxation's first steps. No distortion of lower symmetry was looked for, except any that an order of spins or orbitals brings, so the crystal may be unstable against one.", "Through its 8 O, Pb shares edges with 1 Pb, 2 Cu and 1 As, and corners with 3 Cu and 6 As. Through its 4 to 5 O, each Cu shares edges with 0 to 2 Pb and 0 to 2 Cu, and corners with 0 to 2 Pb, 2 to 4 Cu (Cu–O–Cu 105 to 129°) and 4 to 5 As. Through its 4 O, As1 shares corners with 1 Pb and 7 Cu. Through its 4 O, As2 shares an edge with 1 Pb, and corners with 1 Pb and 7 Cu. Through its 4 O, As3 shares corners with 4 Pb and 4 Cu.", "The relaxed crystal is itself among the listed phases, one from the Materials Project, and the Materials Project or the COD lists a sample in its space group.", "The lowest calculated mixture of competing phases rests on the fitted energy of Cu, with which that metal's compounds are usually off by 0.1 eV for each of its atoms, and seldom by over 0.3. Alloys and other metal-rich compounds of Cu are left out in r²SCAN+U, and one of them might lower the mixture.", "The magnetic order is undecided, since the lowest states are too close to rank with confidence. Its opposed Cu moments are equal, as in an antiferromagnet, and it counts as ferrimagnetic only because no symmetry relates their sites.", "Occupations of the d shells' natural orbitals, out of 1 for each spin, with U = 3 eV on Cu: Cu1, majority 1.00 × 2, 0.99 × 2, 0.98 and minority 1.00 × 2, 0.99, 0.98, 0.32; Cu2, majority 1.00 × 3, 0.99, 0.98 and minority 1.00 × 2, 0.99, 0.98, 0.32; Cu3, 1.00 × 2, 0.99 × 2, 0.92 in both spins; Cu4, majority 1.00 × 3, 0.99 × 2 and minority 1.00 × 3, 0.99, 0.29. Other sites are left out.", "The electrons with a U may settle in several states, and this is the lowest that a search found in this cell.", "The band gap runs from the top of the valence bands at the zone-boundary point k = (0, 0.5, 0) in the spin of the negative moments to the bottom of the conduction bands at a point near k = (−0.48, 0.3, 0.11) in the other. The least direct gap within one spin lies at a point near k = (−0.1, 0.11, 0.01). Here k is in the reciprocal axes of the conventional cell."]}, "run_times": {"relaxation_and_ground_state": ["The learned potential PET-MAD, first guess at the structure, which DFT may not use (40 atoms): 25 s on 4 vCPUs (AMD EPYC).", "Our DFT code, r²SCAN+U single point, 59 runs: from 14 s (40 atoms, 12 k-points, spin-polarised, light settings) to 3.0 min (80 atoms, 48 k-points, spin-polarised) on 16 vCPUs (AMD EPYC), summing to 53 min.", "Our DFT code, r²SCAN+U search for the lowest filling of the orbitals, 3 runs (40 atoms, 6 k-points, spin-polarised, light settings): 53 s to 6.2 min each on 4 vCPUs (AMD EPYC), summing to 13 min.", "Our DFT code, r²SCAN+U relaxation, 2 runs (40 atoms, spin-polarised): 45 s (20 k-points, 6 steps) and 86 s (36 k-points, 7 steps) on 16 vCPUs (AMD EPYC).", "Our DFT code, r²SCAN+U single point with band energies, 4 runs (40 atoms, spin-polarised): from 35 s (24 k-points, bands at 21 k-points) to 3.6 min (96 k-points, bands at 173 k-points) on 16 vCPUs (AMD EPYC), summing to 7.0 min.", "Our DFT code, r²SCAN+U+SOC single point with band energies (40 atoms, 24 k-points, bands at 21 k-points): 2.4 min on 16 vCPUs (AMD EPYC).", "Together these used 18 vCPU-hours."]}}